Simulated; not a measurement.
{"formula": "ScZrIrAg", "space_group": "F-43m", "property": "orbital make-up of the electronic states", "method": {"name": "r²SCAN, with Löwdin's projections of the states", "program": "our DFT code", "known_error": "In our tests on 61 crystals, our DFT code and VASP agreed within 0.05 eV on a centre and 1 point on a share nine times in ten, but another choice of orbitals often changes a share by 10 to 60% of itself, and typically moves a centre by 0.1 eV, or by 0.3 for an early metal's d and 0.7 for a metal's p."}, "notes": ["Our DFT code projects the states on free atoms' orbitals, made orthogonal by Löwdin's method, and our own script averages over energy, so counts and shares are approximate.", "A shell's centre is the mean energy of the middle 80% of its filled states, over all its element's atoms, and its marks are the means around their 10% and 90% points. Its count includes its share of the bonds, so a formally empty shell has one too.", "Energies are from the Fermi level, and states are counted down to −12 eV, or −17 for Sc 3d and Zr 4d. A shell may have gaps between its marks, so its centre is a mean and needn't be a level. Weight in a distant band can pull a mark far out, and the centre too.", "Densities of states are of both spins, and are converged to about 5%, except beside narrow peaks and in dips. Those at the Fermi level are averaged over about 0.1 eV, so beside a steep edge they take in its tail.", "The rest of the states lies in shells that aren't named, such as most elements' outer s, or in no orbital, as between the atoms. Most metals' empty p shells aren't projected on, so their neighbours' counts and shares take in part of that weight.", "The d shell of Sc is wide enough to take in part of the neighbours' states, so its weight in the filled states and at the Fermi level can be too high.", "These states are calculated without spin–orbit coupling, which would split Ir 5d."], "structure": {"cell": {"a": 6.656}, "sites": [["Sc", "4a", 0, 0, 0], ["Zr", "4b", 0.5, 0.5, 0.5], ["Ir", "4c", 0.25, 0.25, 0.25], ["Ag", "4d", 0.75, 0.75, 0.75]], "relaxed_in": "r²SCAN", "starting_structure": "a calculated one from the Alexandria database"}, "values": {"filled_shells": {"Sc 3d": {"electrons_per_atom": 1.8, "centre_eV": -2.5, "lower_mark_eV": -5.4, "upper_mark_eV": -0.3}, "Zr 4d": {"electrons_per_atom": 3.1, "centre_eV": -2.57, "lower_mark_eV": -5.5, "upper_mark_eV": -0.3}, "Ir 5d": {"electrons_per_atom": 8.0, "centre_eV": -3.05, "lower_mark_eV": -4.2, "upper_mark_eV": -2.0}, "Ag 4d": {"electrons_per_atom": 9.7, "centre_eV": -5.78, "lower_mark_eV": -6.1, "upper_mark_eV": -4.5}}, "states_at_the_fermi_level_per_eV_per_atom": 0.78, "mean_states_per_eV_per_atom_in_ranges_from_the_fermi_level": {"−1.5 to 0 eV": 0.49, "−0.3 to 0 eV": 0.69, "0 to 0.3 eV": 0.82, "0 to 1.5 eV": 1.05}, "shares_at_the_fermi_level_percent": {"Zr 4d": 40, "Sc 3d": 19, "Ir 5d": 16, "Ag 4d": 4, "the rest": 22}, "states_at_the_fermi_level_per_eV_per_atom_of_its_element": {"Sc 3d": 0.59, "Zr 4d": 1.24, "Ir 5d": 0.49, "Ag 4d": 0.11}}, "ground_state": {"method": "r²SCAN", "program": "our DFT code", "energy_above_hull_meV_per_atom": 96, "magnetic_order": "none"}, "notes_on_the_results": {"notes": ["Within 1.5 eV of the Fermi level the density of states, per eV and atom and averaged over about 0.1 eV, is highest (2.06) at the upper end of that range. Within 1.5 eV of the Fermi level it is lowest (0.10) at the lower end of that range."]}, "run_times": {"this_property": ["Our DFT code, r²SCAN single point with density of states (4 atoms, 9×9×9 k-mesh, 17×17×17 k-mesh for the density of states): 42 s on 4 vCPUs (Intel Xeon)."]}}